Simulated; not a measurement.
{"formula": "Pt2InSe3", "space_group": "P-3m1", "property": "Bader charges", "method": {"name": "r²SCAN, with Bader's analysis of the density", "program": "our DFT code", "known_error": "In our tests on over 100 crystals, our DFT code's and VASP's mean charges of an element differed by 0.01 e in the median, and by about 0.3 e at most, in perchlorates, where our DFT code's match a calculation with all the electrons."}, "notes": ["Sites are numbered by element in the order of the structure's list, and are given only where an element's atoms differ by 0.05 e or more.", "A Bader charge is not an oxidation state: in a salt it's usually smaller, and in an alloy it also counts how the atoms share the space.", "Our own script averages the atoms' charges, and gives any maximum of the density on a bond between two like atoms of a non-metal or metalloid to those atoms.", "Electrons between the atoms, as in an electride, count as an atom's unless the density has a maximum there.", "The values leave out spin–orbit coupling."], "values": {"mean_charges_e": {"Pt": -0.1, "In": 0.81, "Se": -0.2}, "charges_of_unlike_sites_e": {"Pt1": 0.12, "Pt2": -0.18}, "mean_basin_volumes_Å3": {"Pt": 20.0, "In": 21.2, "Se": 22.9}}, "structure": {"cell": {"a": 7.531, "c": 5.299}, "sites": [["Pt", "1a", 0, 0, 0], ["Pt", "3e", 0.5, 0, 0], ["In", "2d", "1/3", "2/3", 0.3423], ["Se", "6i", 0.1715, 0.8285, 0.7626]], "relaxed_in": "r²SCAN", "starting_structure": "a calculated one, made by putting other elements into a structure from the Materials Project or the Crystallography Open Database and relaxing it with the learned potential PET-OMat"}, "ground_state": {"method": "r²SCAN", "program": "our DFT code", "energy_above_hull_meV_per_atom": 13, "magnetic_order": "none"}, "run_times": {"this_property": ["Our DFT code, r²SCAN single point with Bader charges (12 atoms, 480 k-points): 14 s on 16 vCPUs (AMD EPYC)."]}}